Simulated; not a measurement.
{"formula": "Na2AgF4", "space_group": "P2_1/c", "property": "band gap and magnetic moments under pressure", "method": {"name": "r²SCAN, from cells of slightly less and more volume with the shape and atoms relaxed, at 0 K", "program": "dft", "known_error": "In our tests of r²SCAN on nine mostly stiff crystals without moments, the gap's dE/d ln V was on average 1.0 eV from the measured one and its dE/dP 7 meV per GPa, though a soft crystal's error per GPa can be many times that, and those tests say nothing of a magnet's slopes."}, "notes": ["The remaining notes are on the crystal's structure and ground state.", "r²SCAN can choose the wrong magnetic order, or give one to a crystal that really has none."], "caution": "Some of these results are doubtful; see the notes after them.", "structure": {"cell": {"a": 3.305, "b": 10.306, "c": 6.121, "beta": 114.6}, "sites": [["Na", "4e", 0.257, 0.1496, 0.5343], ["Ag", "2a", 0, 0, 0], ["F", "4e", 0.0243, 0.6716, 0.6857], ["F", "4e", 0.4277, 0.5607, 0.2053]], "relaxed_in": "r²SCAN", "starting_structure": "a calculated one from the Materials Project"}, "values": {"gap_slope_with_pressure_meV_per_GPa": 2.6, "gap_slope_with_log_volume_eV": -0.11, "least_direct_gap_slope_with_log_volume_eV": -0.18, "log_moment_slope_with_log_volume": 0.07, "hydrostatic_bulk_modulus_GPa": 44.1}, "ground_state": {"method": "r²SCAN", "program": "dft", "energy_above_hull_meV_per_atom": 0, "band_gap_eV": 1.34, "magnetic_order": "antiferromagnetic"}, "notes_on_the_results": {"notes": ["With 2% less and more volume (steps of 0.02 in ln V), and the shape and atoms relaxed, in the same magnetic order, the pressure changes by +0.93 and −0.83 GPa, which is a bulk modulus of 44.1 GPa. Each 1% of volume changes a by 0.42%, b by 0.34% and c by 0.38%, and the angles too.", "The r²SCAN gap changes by +2 meV when squeezed and by −2 meV when stretched, so dE/d ln V is −0.11 eV and dE/dP is 2.6 meV per GPa.", "The least direct gap changes by +4 meV when squeezed and by −4 meV when stretched, so its dE/d ln V is −0.18 eV and its dE/dP is 4.0 meV per GPa.", "The integral of the spin density's size, which is 0.16 μB per atom, changes by −0.13% when squeezed and by +0.13% when stretched, so d ln m/d ln V is 0.07.", "A slope of under 1 eV in the volume is within the method's error, so even its sign is unsure.", "The remaining notes are on the crystal's structure and ground state.", "Without a U, the gap in r²SCAN of a compound with moments on an open d shell can be several times too narrow."]}, "run_times": {"this_property": ["r²SCAN relaxation in a fixed cell, 7 runs (28 atoms, 96 k-points, spin-polarised): from 19 s (2 steps) to 43 s (4 steps) on 16 vCPUs (AMD EPYC), summing to 3.9 min.", "r²SCAN single point with band energies, 3 runs (28 atoms, 96 k-points, bands at 34 k-points, spin-polarised): 24 to 32 s each on 16 vCPUs (AMD EPYC), summing to 81 s.", "Together these used 84 vCPU-minutes."]}}